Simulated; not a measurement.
{"formula": "FeTaNbO6", "space_group": "P4_2nm", "property": "effective masses", "method": {"name": "r²SCAN+U without spin–orbit coupling or phonons, as the bare bands' conductivity masses, averaged over each edge's carriers at 300 K", "program": "The DFT code and BoltzTraP2 26.3.1"}, "notes": ["A carrier's mass is the harmonic mean over directions.", "The distance to the next band is the least at one k-point, among the states within 0.1 eV of the edge.", "The masses are averaged over magnetic domains.", "Spin–orbit coupling on its heavy atoms can change the masses markedly.", "The moments are held in their order, which a real crystal may have lost at 300 K. Another order, even of nearly the same energy, can halve or double a heavy mass.", "Values are capped at 50 mₑ. A heavier mass is only rough, and the interpolation's noise can make it far too light.", "These masses can depend strongly on the U, and with the same U two codes differed by a quarter in one of our tests. Real carriers in such a crystal may hop as small polarons, which are left out.", "The remaining notes are on the crystal's structure and ground state.", "In our tests on oxides, the gap in r²SCAN with a U missed measured ones by 0.5 eV on average, and was about as often too wide as too narrow.", "r²SCAN+U can choose the wrong magnetic order, or give one to a crystal that really has none."], "caution": "Some of these results are doubtful; see the notes after them.", "values": {"electron_mass_mₑ": 1.9, "electron_masses_by_direction_mₑ": {"in the ab plane": 2.8, "along c": 1.1}, "electron_density_of_states_mass_mₑ": 2.3, "effective_density_of_conduction_states_at_300_K_per_cm3": 8.5e+19, "distance_to_the_next_conduction_band_of_its_spin_eV": 0.05, "hole_mass_mₑ": 23, "hole_masses_by_direction_mₑ": {"in the ab plane": "over 50", "along c": 8.1}, "hole_density_of_states_mass_mₑ": 26, "effective_density_of_valence_states_at_300_K_per_cm3": 3.3e+21, "distance_to_the_next_valence_band_of_its_spin_eV": 0.0}, "structure": {"cell": {"a": 4.773, "c": 9.19}, "sites": [["Fe", "2a", 0, 0, 0], ["Ta", "2a", 0, 0, 0.3318], ["Nb", "2a", 0, 0, 0.6706], ["O", "4c", 0.1887, 0.1887, 0.5], ["O", "4c", 0.2065, 0.2065, 0.1801], ["O", "4c", 0.2071, 0.2071, 0.821]], "relaxed_in": "r²SCAN+U (U = 2.5 eV on Fe)", "starting_structure": "a calculated one from the Alexandria database"}, "ground_state": {"method": "r²SCAN+U", "program": "dft", "energy_above_hull_meV_per_atom": 12, "magnetic_order": "antiferromagnetic"}, "notes_on_the_results": {"notes": ["Holes: 220 mₑ in the ab plane and 8.07 along c, with a harmonic mean of 22.6. Their density-of-states mass, with all bands and valleys, is 25.6 mₑ. At the edge's own wavevector, the next band of its spin lies 0.01 eV lower. Among the states within 0.1 eV of the edge, that vertical distance falls to zero.", "The magnetic cell is twice as large as the crystal's primitive cell. That folds the bands, so the next band can be the same one, brought from another wavevector."], "on_the_method": {"known_error": "We have no test on magnets or on bands as narrow as its holes', whose masses depend strongly on the functional and the U, and whose real carriers often hop as small polarons."}}, "run_times": {"this_property": ["r²SCAN+U single point with band energies, 6 runs (36 atoms, 96 k-points, spin-polarised): from 36 s (bands at 1 k-point) to 6.9 min (bands at 320 k-points) on 16 vCPUs (AMD EPYC), summing to 22 min.", "BoltzTraP2, band interpolation and Boltzmann transport (36 atoms, 16 bands, 551 irreducible k-points): 7 s on 4 vCPUs (AMD EPYC).", "Together these used 5.8 vCPU-hours."]}}